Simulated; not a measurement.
{"material": "Fm-3m ErSb(100) on P6₃/mcm Ti₅Si₃(10-10)", "family": "joints between two conductors", "design": {"substrate": "Ti5Si3", "film": "ErSb", "fit": 1}, "method": "One abrupt interface between two stoichiometric slabs in vacuum, at 0 K, with the film strained to the substrate. Indices are on the axes of each space group's standard setting. Each crystal was relaxed beforehand in r²SCAN+rVV10 in VASP. The learned potential PET-MAD ranked its faces and endings, and with D3 chose the arrangement, and but for magnetic metals and some other magnets set the film's thinning and inner displacements and each slab's far face, which DFT holds as they are. r²SCAN+rVV10 in our DFT code (PAW, 480 eV, dipole correction) relaxed up to 6 Å on each side of the interface, and the same atoms of each slab alone, for up to three pairs of endings. The values are those of the pair with the highest work of separation less the cost of its two cuts, which is the potential's less what the bare slabs gain in DFT.", "check_against_measurements": {"summary": "The works were compared with published values for 30 pairs. The 6 pairs of solid elements, whose values rest on estimated surface energies, were 0.27 J/m² off (root mean square), but the 24 of a metal on a carbide, nitride or boride, mostly measured as liquid drops and then raised by 28% (the median by which the solid metals' calculated surface energies exceed their liquids' measured surface tensions), were 1.3 J/m² too high on average, and their differences hardly beat predicting none (1.15 against 1.26 J/m²). The work functions of 41 faces, nearly all of elements, were 0.31 eV off, and 0.11 eV too low on average. Works between other compounds, and the distance, are unchecked. About a fifth of the library was added after this comparison: most of its magnets, ordered alloys and semimetals, every crystal of over 24 atoms, and those with Pr, Nd or a noble gas.", "properties": {"work of separation": {"bar": "missed, with an error in a change of 1.18 J/m², against a bar of 0.45 and 1.44 for predicting no change", "least_change_taken_as_resolved": "1.45 J/m²"}, "contact potential": {"bar": "missed, with an error in a change of 0.41 eV, against a bar of 0.30 and 0.82 for predicting no change", "least_change_taken_as_resolved": "0.45 eV"}}}, "known_limit": "Where our DFT code holds a lanthanide's 4f shell in the core, it uses pslibrary's PAW files with an added f projector. That projector was set by agreement with VASP, so a repeat in VASP isn't wholly independent.", "warnings": ["The 4f electrons of Er are held in the core, as for a trivalent atom, by pslibrary's PAW files with an added f projector that was set by agreement with VASP.", "Nothing tests how far the two crystals would react in time, or whether this interface could be grown. Other faces, endings or oxygen contents can give very different values."], "caution": "Some of these results are doubtful; see the notes after them.", "substrate": {"formula": "Ti5Si3", "space_group": "P6_3/mcm", "lattice_lengths_A": [7.44, 7.44, 5.104], "face": "(10-10)", "cells_in_the_ending": 1, "outer_planes_before_relaxing": "Ti₂, Ti₂ at 0.5 Å, Si₂ at 0.9 Å, Si₂ at 2.3 Å", "on_the_relaxed_bare_face": "each element's outermost atom lies at a depth of 0.0 Å for Ti and 0.6 Å for Si", "bare_work_function_eV": 3.66}, "film": {"formula": "ErSb", "space_group": "Fm-3m", "lattice_lengths_A": [6.12, 6.12, 6.12], "face": "(100)", "cells_in_the_ending": 1, "outer_planes_before_relaxing": "ErSb, ErSb at 3.1 Å", "on_the_relaxed_bare_face": "each element's outermost atom lies at a depth of 0.0 Å for Sb and 0.3 Å for Er", "note": "The lattice lengths are the unstrained crystal's, and the bare levels the strained film's.", "bare_work_function_eV": 4.07}, "fit": "6 cells of ErSb(100) on 3 of Ti₅Si₃(10-10), with [011] along [1-213], in 113.9 Å² and 144 atoms; the film is strained by +4.5% and −3.0% in the plane and +0.0% along its normal", "values": {"work_of_separation_J_per_m2": 2.43, "shortest_distance_across_A": 2.66, "contact_potential_eV": 0.41}, "standard_errors": {}, "definitions": {"work_of_separation_J_per_m2": "The energy to part the interface into two relaxed slabs, with the film still strained.", "shortest_distance_across_A": "The shortest distance between an atom of the substrate and one of the film.", "contact_potential_eV": "The film's work function less the substrate's, on the bare faces that join."}, "search": ["the learned potential PET-MAD, with D3's dispersion, relaxed 30 placings of 3 pairs of endings, and has a work of separation of 2.40 J/m² for this one", "Ti₅Si₃ ends, before relaxing and in one cell of its face, in Ti₂, Ti₂ at 0.5 Å, Si₂ at 0.9 Å, Si₂ at 2.3 Å", "ErSb ends, before relaxing and in one cell of its face, in ErSb, ErSb at 3.1 Å", "the potential has no spin, and was given Y in place of Er"], "other_endings": ["in the same DFT with Ti₅Si₃ ending in Ti₂Si₂, Ti₂ at 1.6 Å, Ti₂ at 2.1 Å, Si₂ at 2.5 Å, which ranks 0.70 J/m² behind: contact potential +0.10 eV and work of separation 1.73 J/m², with a bare work function of 3.98 eV for Ti₅Si₃ and Sb–Ti nearest across (its joined cell's furthest atom, of Sb, moved 0.54 Å)", "in the same DFT with Ti₅Si₃ ending in Si₂, Ti₂ at 0.4 Å, Ti₂ at 0.9 Å, Ti₂Si₂ at 2.5 Å, which ranks 0.75 J/m² behind: contact potential −0.58 eV and work of separation 1.65 J/m², with a bare work function of 4.66 eV for Ti₅Si₃ and Er–Si nearest across (its joined cell's furthest atom, of Ti, moved 0.34 Å)"], "bonding": "shortest distance across 2.66 Å (Sb–Ti, the film's atom first); contacts within 1.17 times their covalent radii and 0.7 Å of both atoms' shortest: Sb–Ti 14.0 per nm² at 2.66–3.34 Å, Er–Si 3.5 per nm² at 2.92–3.10 Å, Er–Ti 11.4 per nm² at 3.01–3.46 Å", "structure": {"cell_A": [[5.104, 7.44, 0.0], [-10.207, 7.44, 0.0], [0.0, 0.0, 36.0]], "symbols": "Ti Ti Si Si Ti Ti Ti Ti Si Si Si Si Ti Ti Ti Ti Ti Ti Si Si Ti Ti Ti Ti Si Si Si Si Ti Ti Ti Ti Ti Ti Si Si Ti Ti Ti Ti Si Si Si Si Ti Ti Ti Ti Ti Ti Si Si Ti Ti Ti Ti Si Si Si Si Ti Ti Ti Ti Ti Ti Si Si Ti Ti Ti Ti Si Si Si Si Ti Ti Ti Ti Ti Ti Si Si Ti Ti Ti Ti Si Si Si Si Ti Ti Ti Ti Er Sb Er Sb Er Sb Er Sb Er Sb Er Sb Er Sb Er Sb Er Sb Er Sb Er Sb Er Sb Er Sb Er Sb Er Sb Er Sb Er Sb Er Sb Er Sb Er Sb Er Sb Er Sb Er Sb Er Sb", "substrate_atoms": 96, "positions_from_the_learned_potential_A": [[-1.28, 9.36, 6.68], [-3.82, 12.97, 6.68], [-1.27, 11.97, 6.57], [-3.84, 10.36, 6.57], [-6.38, 6.5, 8.16], [-3.83, 8.38, 8.16], [-5.1, 11.16, 8.72], [-2.55, 11.16, 8.72], [-3.83, 13.43, 9.11], [-1.28, 8.89, 9.11], [-6.38, 5.18, 10.48], [-3.83, 9.69, 10.48], [5.1, 7.44, 10.87], [-7.65, 7.44, 10.87], [-3.83, 12.09, 11.39], [-1.28, 10.23, 11.39], [-6.37, 5.56, 13.01], [-3.81, 9.27, 12.94], [-1.27, 8.23, 13.0], [-8.94, 6.65, 12.99], [-1.26, 10.22, 14.6], [-3.83, 12.07, 14.51], [-5.12, 7.42, 15.16], [-2.55, 7.4, 15.15], [-3.79, 9.67, 15.38], [-6.39, 5.14, 15.54], [-1.32, 8.9, 16.98], [-3.78, 13.41, 16.89], [-5.1, 11.16, 16.91], [-2.65, 11.09, 17.24], [-3.87, 8.41, 17.6], [-6.39, 6.5, 17.73], [-6.39, 9.36, 6.68], [1.28, 5.53, 6.68], [-6.37, 11.97, 6.57], [1.26, 2.92, 6.57], [3.83, 6.5, 8.16], [-8.93, 8.38, 8.16], [-0.0, 3.72, 8.72], [2.55, 3.72, 8.72], [1.28, 5.99, 9.11], [-6.38, 8.89, 9.11], [-6.38, 12.62, 10.48], [1.28, 2.25, 10.48], [-0.0, 7.44, 10.87], [2.55, 7.44, 10.87], [1.28, 4.65, 11.39], [-6.38, 10.23, 11.39], [3.81, 5.61, 12.94], [1.27, 1.88, 13.01], [-6.37, 8.23, 12.99], [1.27, 6.65, 13.0], [-6.38, 10.25, 14.51], [1.26, 4.66, 14.6], [0.01, 0.02, 15.16], [-7.65, 7.44, 15.11], [1.29, 2.3, 15.54], [-6.42, 12.65, 15.38], [-6.42, 8.92, 16.89], [1.32, 5.99, 16.98], [0.06, 3.76, 17.45], [-7.55, 11.23, 17.24], [-8.92, 8.38, 17.73], [3.87, 6.47, 17.6], [-1.28, 1.92, 6.68], [-3.82, 5.53, 6.68], [-1.27, 4.53, 6.57], [-3.84, 2.92, 6.57], [-1.27, 6.5, 8.16], [1.27, 8.38, 8.16], [-0.0, 11.16, 8.72], [-2.55, 3.72, 8.72], [-3.83, 5.99, 9.11], [-1.28, 1.45, 9.11], [-1.28, 5.18, 10.48], [1.28, 9.69, 10.48], [-5.1, 7.44, 10.87], [-2.55, 7.44, 10.87], [-3.83, 4.65, 11.39], [-1.28, 2.79, 11.39], [-1.28, 5.55, 13.02], [1.28, 9.33, 13.02], [3.83, 8.26, 13.0], [-3.83, 6.62, 13.0], [-1.28, 2.77, 14.63], [-3.83, 4.66, 14.63], [0.0, 7.44, 15.16], [2.55, 7.48, 15.15], [1.27, 9.77, 15.54], [-1.27, 5.11, 15.54], [-1.24, 1.51, 17.0], [-3.86, 5.93, 17.0], [-0.06, 11.12, 17.44], [-2.55, 3.72, 17.48], [1.26, 8.37, 17.63], [-1.26, 6.51, 17.63], [-4.68, 8.06, 29.17], [-7.66, 7.44, 29.43], [-7.66, 7.44, 26.25], [-4.68, 8.06, 26.18], [-4.65, 8.08, 23.18], [-7.66, 7.45, 23.31], [-7.65, 7.45, 20.44], [-4.76, 8.18, 20.15], [-1.28, 5.58, 29.17], [-4.25, 4.96, 29.43], [-4.25, 4.96, 26.25], [-1.28, 5.58, 26.18], [-1.27, 5.53, 23.1], [-4.25, 4.99, 23.16], [-4.13, 5.32, 20.1], [-1.19, 5.18, 19.93], [2.12, 3.1, 29.17], [-0.85, 2.48, 29.43], [-0.85, 2.48, 26.25], [2.13, 3.1, 26.18], [2.11, 3.14, 23.08], [-0.85, 2.46, 23.16], [-0.97, 2.13, 20.11], [1.97, 2.96, 19.81], [-2.13, 11.78, 29.17], [-5.11, 11.16, 29.43], [-5.1, 11.16, 26.25], [-2.13, 11.78, 26.18], [-2.12, 11.75, 23.09], [-5.1, 11.17, 23.09], [-5.11, 11.17, 20.0], [-1.97, 11.93, 19.81], [1.27, 9.3, 29.17], [-1.7, 8.68, 29.43], [-1.7, 8.68, 26.25], [1.28, 9.3, 26.18], [1.27, 9.35, 23.09], [-1.68, 8.67, 23.07], [-1.66, 8.81, 19.95], [1.19, 9.72, 19.93], [4.68, 6.82, 29.17], [1.7, 6.2, 29.43], [1.7, 6.2, 26.25], [4.68, 6.82, 26.18], [4.65, 6.8, 23.17], [1.68, 6.22, 23.07], [1.67, 6.08, 19.94], [-5.44, 14.15, 20.14]], "relaxed_positions_A": [[-1.28, 9.36, 6.68], [-3.82, 12.97, 6.68], [-1.27, 11.97, 6.57], [-3.84, 10.36, 6.57], [-6.38, 6.5, 8.16], [-3.83, 8.38, 8.16], [-5.1, 11.16, 8.72], [-2.55, 11.16, 8.72], [-3.83, 13.43, 9.11], [-1.28, 8.89, 9.11], [-6.38, 5.18, 10.48], [-3.83, 9.69, 10.48], [5.1, 7.44, 10.87], [-7.65, 7.44, 10.87], [-3.83, 12.09, 11.39], [-1.28, 10.23, 11.39], [-6.37, 5.57, 13.02], [-3.81, 9.28, 12.96], [-1.26, 8.23, 13.02], [-8.94, 6.65, 13.01], [-1.25, 10.22, 14.62], [-3.83, 12.08, 14.55], [-5.1, 7.44, 15.2], [-2.54, 7.4, 15.17], [-3.77, 9.69, 15.4], [-6.39, 5.15, 15.55], [-1.3, 8.91, 17.02], [-3.75, 13.4, 16.95], [-5.1, 11.16, 16.95], [-2.63, 11.11, 17.28], [-3.87, 8.44, 17.63], [-6.38, 6.5, 17.76], [-6.39, 9.36, 6.68], [1.28, 5.53, 6.68], [-6.37, 11.97, 6.57], [1.26, 2.92, 6.57], [3.83, 6.5, 8.16], [-8.93, 8.38, 8.16], [-0.0, 3.72, 8.72], [2.55, 3.72, 8.72], [1.28, 5.99, 9.11], [-6.38, 8.89, 9.11], [-6.38, 12.62, 10.48], [1.28, 2.25, 10.48], [-0.0, 7.44, 10.87], [2.55, 7.44, 10.87], [1.28, 4.65, 11.39], [-6.38, 10.23, 11.39], [3.81, 5.6, 12.96], [1.27, 1.87, 13.02], [-6.37, 8.23, 13.01], [1.26, 6.65, 13.02], [-6.38, 10.24, 14.55], [1.25, 4.66, 14.62], [0.0, 0.0, 15.2], [-7.66, 7.44, 15.14], [1.29, 2.29, 15.55], [-6.44, 12.63, 15.4], [-6.46, 8.92, 16.95], [1.3, 5.98, 17.02], [0.06, 3.74, 17.47], [-7.58, 11.22, 17.28], [-8.93, 8.38, 17.76], [3.87, 6.44, 17.63], [-1.28, 1.92, 6.68], [-3.82, 5.53, 6.68], [-1.27, 4.53, 6.57], [-3.84, 2.92, 6.57], [-1.27, 6.5, 8.16], [1.27, 8.38, 8.16], [-0.0, 11.16, 8.72], [-2.55, 3.72, 8.72], [-3.83, 5.99, 9.11], [-1.28, 1.45, 9.11], [-1.28, 5.18, 10.48], [1.28, 9.69, 10.48], [-5.1, 7.44, 10.87], [-2.55, 7.44, 10.87], [-3.83, 4.65, 11.39], [-1.28, 2.79, 11.39], [-1.28, 5.55, 13.03], [1.28, 9.33, 13.03], [3.83, 8.26, 13.02], [-3.83, 6.62, 13.02], [-1.28, 2.77, 14.67], [-3.82, 4.67, 14.67], [0.0, 7.44, 15.19], [2.54, 7.48, 15.17], [1.27, 9.77, 15.57], [-1.27, 5.11, 15.57], [-1.27, 1.49, 17.07], [-3.83, 5.95, 17.07], [-0.06, 11.15, 17.47], [-2.55, 3.72, 17.52], [1.25, 8.38, 17.69], [-1.25, 6.5, 17.69], [-4.68, 8.06, 29.11], [-7.66, 7.44, 29.37], [-7.65, 7.44, 26.19], [-4.68, 8.06, 26.12], [-4.65, 8.09, 23.14], [-7.66, 7.44, 23.28], [-7.65, 7.44, 20.44], [-4.78, 8.2, 20.16], [-1.28, 5.58, 29.11], [-4.25, 4.96, 29.37], [-4.25, 4.96, 26.19], [-1.28, 5.58, 26.12], [-1.26, 5.54, 23.08], [-4.24, 4.99, 23.13], [-4.1, 5.38, 20.11], [-1.17, 5.12, 19.96], [2.12, 3.1, 29.11], [-0.85, 2.48, 29.37], [-0.85, 2.48, 26.19], [2.13, 3.1, 26.12], [2.11, 3.12, 23.06], [-0.86, 2.45, 23.13], [-1.01, 2.06, 20.11], [1.94, 2.93, 19.84], [-2.13, 11.78, 29.11], [-5.1, 11.16, 29.37], [-5.1, 11.16, 26.19], [-2.13, 11.78, 26.12], [-2.11, 11.76, 23.06], [-5.1, 11.16, 23.06], [-5.1, 11.16, 19.96], [-1.94, 11.95, 19.84], [1.27, 9.3, 29.11], [-1.7, 8.68, 29.37], [-1.7, 8.68, 26.19], [1.28, 9.3, 26.12], [1.26, 9.34, 23.08], [-1.68, 8.67, 23.04], [-1.67, 8.82, 19.92], [1.17, 9.76, 19.96], [4.68, 6.82, 29.11], [1.7, 6.2, 29.37], [1.7, 6.2, 26.19], [4.68, 6.82, 26.12], [4.65, 6.79, 23.14], [1.68, 6.22, 23.04], [1.67, 6.07, 19.92], [-5.43, 14.12, 20.16]], "largest_force_eV_per_A": 0.025}, "notes_on_the_results": {"warnings": ["ErSb has few states at its Fermi level, which its faces, strain or doping can therefore move, and it's calculated without spin–orbit coupling."]}, "run_times": ["structure search with the learned potential PET-MAD and D3 (144 atoms): 219 s on 16 vCPUs (AMD EPYC).", "r²SCAN+rVV10 relaxation of a slab in our DFT code, 7 runs (48 to 144 atoms): 30 to 837 s each on 16 vCPUs (AMD EPYC).", "r²SCAN+rVV10 single point of a slab in our DFT code, 6 runs (96 to 144 atoms): 70 to 566 s each on 60 vCPUs (AMD EPYC, Intel Xeon).", "r²SCAN+rVV10 single point of a slab in our DFT code (48 atoms): 71 s on 16 vCPUs (AMD EPYC)."]}